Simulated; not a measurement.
{"formula": "Sr2Ca", "space_group": "I4/mmm", "property": "orbital make-up of the electronic states", "method": {"name": "r²SCAN, with Löwdin's projections of the states", "program": "our DFT code", "known_error": "In our tests on 61 crystals, our DFT code and VASP agreed within 0.05 eV on a centre and 1 point on a share nine times in ten, but another choice of orbitals often changes a share by 10 to 60% of itself, and typically moves a centre by 0.1 eV, or by 0.3 for an early metal's d and 0.7 for a metal's p."}, "notes": ["Our DFT code projects the states on free atoms' orbitals, made orthogonal by Löwdin's method, and our own script averages over energy, so counts and shares are approximate.", "Densities of states are of both spins, and are converged to about 5%, except beside narrow peaks and in dips. Those at the Fermi level are averaged over about 0.1 eV, so beside a steep edge they take in its tail.", "The rest of the states lies in shells that aren't named, such as most elements' outer s, or in no orbital, as between the atoms. Most metals' empty p shells aren't projected on, so their neighbours' counts and shares take in part of that weight.", "The empty d shells of Sr and Ca are projected on for the shares, and not for the counts.", "The d shells of Sr and Ca are wide enough to take in part of the neighbours' states, so their weight at the Fermi level can be too high."], "caution": "The crystal's structure or ground state is in some doubt; see the notes after the results.", "values": {"states_at_the_fermi_level_per_eV_per_atom": 0.83, "mean_states_per_eV_per_atom_in_ranges_from_the_fermi_level": {"−1.5 to 0 eV": 0.82, "−0.3 to 0 eV": 0.84, "0 to 0.3 eV": 1.27, "0 to 1.5 eV": 1.8}, "shares_at_the_fermi_level_percent": {"Sr 4d": 55, "Ca 3d": 18, "the rest": 27}, "states_at_the_fermi_level_per_eV_per_atom_of_its_element": {"Sr 4d": 0.69, "Ca 3d": 0.44}}, "structure": {"cell": {"a": 4.223, "c": 17.523}, "sites": [["Sr", "4e", 0, 0, 0.3393], ["Ca", "2a", 0, 0, 0]], "relaxed_in": "r²SCAN", "starting_structure": "a calculated one from the Alexandria database"}, "ground_state": {"method": "r²SCAN", "program": "our DFT code", "energy_above_hull_meV_per_atom": 26, "magnetic_order": "ferromagnetic", "kind_of_order_is_decided_in_this_method": false}, "notes_on_the_results": {"notes": ["This analysis names no shell of its elements.", "Within 1.5 eV of the Fermi level the density of states, per eV and atom and averaged over about 0.1 eV, is highest (2.29) at +1.00 eV. Within 1.5 eV of the Fermi level it is lowest (0.60) at the lower end of that range.", "The remaining notes are on the crystal's structure and ground state.", "The crystal lies 26 meV per atom above another structure of this formula, one from our own calculations in space group P-3m1.", "The magnetic order is undecided, since no order with opposed spins was tried. DFT often gives a metal weak moments that the real one lacks, so this one's may not be real."]}, "run_times": {"this_property": ["Our DFT code, r²SCAN single point with density of states (3 atoms, 9×9×9 k-mesh, 16×16×16 k-mesh for the density of states, spin-polarised): 24 s on 16 vCPUs (AMD EPYC)."]}}